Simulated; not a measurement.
{"subject": "Segregation of Al in place of Si to the coincidence interface of tetragonal MoSi2(110) with β-Si3N4(0001)", "series": ["Guests in place of Si at the coincidence interface of tetragonal MoSi2(110) with β-Si3N4(0001), in which the guest changes", "Al in place of Si at the interfaces of MoSi2 (C11b), in which the other material or the faces that meet changes"], "method": "Plane-wave PAW r²SCAN, at a cutoff of 510 eV, with no spin–orbit coupling, zero-point energy or entropy. The periodic cell has 110 sites and one guest for every 0.53 nm² of the interface, 7.8 Å from its images. Its size is fixed, and its second interface, whose atoms are held, is 13.6 Å away across the MoSi2. The learned potential PET-MAD proposed forms at the interface from 61 starts. r²SCAN relaxed 7 of those forms, mostly the likeliest to be lowest. The perfect crystal, in a cell of 81 sites, was searched likewise. Throughout, the perfect crystal included, the guest replaces one Si atom. It may prefer another sort of site, which isn't compared here. A guest beside a vacancy wasn't tried, and a large one may lie lower there. Nor was it tried on the sites of the Si3N4 or inside that, where it may lie lower. Relaxations ran to 0.015 eV/Å, looser than the program's default, on 6 k-points with a Gaussian smearing of 0.25 eV. Each energy is a single point on 42 k-points, at a smearing of 0.15 eV, with a search for lower electronic states, extrapolated to no smearing. In those the program solves a few k-points and interpolates to the rest, which isn't its default, and the search's trials take a coarser mesh. The other cells' meshes are about as dense. The other methods are such single points on r²SCAN's lowest structures, scaled to their own volume of MoSi2: PBEsol (480 eV, lengths × 0.9978) and RPBE (480 eV, lengths × 1.0101). Neighbours are an element's atoms up to 1.25 times as far as its nearest. A segregation energy is a form's energy less that of the guest's lowest form in the perfect crystal, so a negative one means that the interface binds it. The perfect crystal's lowest form was also relaxed in r²SCAN in a cell of 432 sites. That changes its lowest energy by -0.05 eV in r²SCAN, -0.03 eV in PBEsol and -0.03 eV in RPBE, and the segregation energies count from there. Whether the guest would dissolve or precipitate isn't tested.", "known_errors": "In our tests on 6 cases at interfaces, twice the area moved the lowest segregation energy by 0.04 eV on average (8% of the mean size, and at most 0.11 eV), and the change in the work of separation by 0.07 eV on average (8% of the mean size, and at most 0.18 eV). Harder searches on other potentials found a form over 0.05 eV lower, in the bulk or at the interface, in none of 20 random cases, and on the faces in 4 of 20. None of those tests had a compound wire or SiO2. In MoSi2 and WSi2 a defect's energy can converge slowly with the cell's size. So a weak binding's sign may differ at a lower coverage. ", "lab_check": "Too few measurements could be compared to pass or fail our segregation energies at interfaces. Against the only one, a loosely measured enthalpy at Al's interface with Al₂O₃, r²SCAN bound the guest too weakly, by 57% of the measured size.", "clean_interface": {"method": "r²SCAN", "surface_cells_of_wire_and_partner": [3, 1], "angle_between_their_shortest_lattice_vectors_deg": 29.9, "wire_strain_percent": 0, "partner_principal_strains_percent": [3.1, 2.8], "wire_thickness_A": 13.6, "partner_thickness_A": 12.1, "wire_atoms_in_a_full_layer": 9, "wire_atoms_added_at_the_interface": 0, "wires_outer_layers": [{"atoms": 9, "spacing_from_the_partners_first_layer_A": 2.05}], "pairs_across_the_interface": {"Mo-N": {"shortest_A": 2.8}, "Mo-Si": {"shortest_A": 2.46, "within_3.18_A": {"pairs_per_nm2": 5.6, "mean_A": 2.51}}, "Si-N": {"shortest_A": 1.77, "within_2.18_A": {"pairs_per_nm2": 7.5, "mean_A": 1.89}}, "Si-Si": {"shortest_A": 2.51, "within_2.66_A": {"pairs_per_nm2": 7.5, "mean_A": 2.57}}}, "work_of_separation_J_m2": 2.25, "work_of_adhesion_against_a_perfect_face_J_m2": 2.25, "work_of_parting_one_layer_within_the_wire_J_m2": 3.57, "found_by": "learned potentials' searches over translations and the number of the wire's formula units, with the lowest forms relaxed in r²SCAN. The orientation and termination were chosen, and the interface was kept sharp."}, "in_the_perfect_crystal": [{"form": "in place of Si", "r²SCAN": {"site_without_the_guest": {"neighbours": "9 Si at a mean 2.88 Å and 5 Mo at a mean 2.60 Å", "Voronoi_volume_A3": 13.4}, "guest_to_neighbours_A": {"Si": [2.58, 2.62, 2.62, 2.62, 2.62, 3.18, 3.18, 3.18, 3.18], "Mo": [2.64, 2.66, 2.66, 2.66, 2.66]}, "guest_Voronoi_volume_A3": 13.6, "largest_move_of_the_host_A": 0.04, "guest_Bader_charge_e": 1.96}}], "at_the_interface": [{"form": "in place of Si, 0.9 Å from the plane (the tightest site)", "such_places_per_nm2": 1.88, "r²SCAN": {"site_without_the_guest": {"neighbours": "1 N at a mean 1.91 Å, 5 Si at a mean 2.63 Å and 4 Mo at a mean 2.68 Å", "Voronoi_volume_A3": 12.8}, "guest_to_neighbours_A": {"N": [1.96], "Si": [2.5, 2.51, 2.62, 2.73, 2.78], "Mo": [2.63, 2.63, 2.82, 2.87]}, "guest_Voronoi_volume_A3": 13.2, "largest_move_of_the_host_A": 0.08, "guest_Bader_charge_e": 2.04, "segregation_energy_eV": -0.08}}, {"form": "in place of Si, 0.6 Å from the plane", "such_places_per_nm2": 1.88, "r²SCAN": {"site_without_the_guest": {"neighbours": "1 N at a mean 1.77 Å", "Voronoi_volume_A3": 13.9}, "guest_to_neighbours_A": {"N": [1.84]}, "guest_Voronoi_volume_A3": 14.3, "largest_move_of_the_host_A": 0.07, "guest_Bader_charge_e": 2.11, "segregation_energy_eV": -0.01}}, {"form": "in place of Si, 1.0 Å from the plane", "such_places_per_nm2": 1.88, "r²SCAN": {"site_without_the_guest": {"neighbours": "1 N at a mean 2.10 Å, 4 Mo at a mean 2.62 Å and 8 Si at a mean 2.82 Å", "Voronoi_volume_A3": 13.2}, "guest_to_neighbours_A": {"N": [2.11], "Si": [2.57, 2.64, 2.66, 2.67, 2.77, 2.94, 2.97], "Mo": [2.6, 2.66, 2.73, 2.74]}, "guest_Voronoi_volume_A3": 13.5, "largest_move_of_the_host_A": 0.09, "guest_Bader_charge_e": 1.96, "segregation_energy_eV": 0.0}}, {"form": "in place of Si, 0.6 Å from the plane", "such_places_per_nm2": 1.88, "r²SCAN": {"site_without_the_guest": {"neighbours": "1 N at a mean 1.77 Å and 3 Mo at a mean 2.65 Å", "Voronoi_volume_A3": 14.0}, "guest_to_neighbours_A": {"N": [1.86], "Mo": [2.53, 2.69, 2.83, 3.0], "Si": [2.55, 2.58, 2.65, 2.87, 2.94]}, "guest_Voronoi_volume_A3": 14.1, "largest_move_of_the_host_A": 0.08, "guest_Bader_charge_e": 2.05, "segregation_energy_eV": 0.08}}, {"form": "in place of Si, 1.2 Å from the plane", "such_places_per_nm2": 1.88, "r²SCAN": {"site_without_the_guest": {"neighbours": "5 Si at a mean 2.66 Å, 4 Mo at a mean 2.60 Å and 3 N at a mean 3.39 Å", "Voronoi_volume_A3": 15.1}, "guest_to_neighbours_A": {"Si": [2.52, 2.53, 2.63, 2.72, 3.02, 3.13], "Mo": [2.63, 2.65, 2.65, 2.78], "N": [3.02, 3.16]}, "guest_Voronoi_volume_A3": 15.7, "largest_move_of_the_host_A": 0.13, "guest_Bader_charge_e": 1.83, "segregation_energy_eV": 0.24}}, {"form": "in place of Si, 1.2 Å from the plane (the roomiest site)", "such_places_per_nm2": 1.88, "r²SCAN": {"site_without_the_guest": {"neighbours": "5 Si at a mean 2.67 Å, 4 Mo at a mean 2.60 Å and 4 N at a mean 3.47 Å", "Voronoi_volume_A3": 15.3}, "guest_to_neighbours_A": {"Si": [2.5, 2.56, 2.6, 2.69, 3.07], "Mo": [2.64, 2.66, 2.69, 2.73], "N": [3.22, 3.23, 3.47, 3.73]}, "guest_Voronoi_volume_A3": 15.8, "largest_move_of_the_host_A": 0.09, "guest_Bader_charge_e": 1.75, "segregation_energy_eV": 0.35}}], "lowest_form": {"segregation_energy_eV": {"r²SCAN": -0.08, "PBEsol": -0.07, "RPBE": -0.11}, "agreement": "The methods agree on the sign. In r²SCAN, PBEsol and RPBE the interface binds the guest. They span 0.04 eV, or 36% of the largest."}, "cohesion": {"method": "The cell is parted between its two materials by 13 Å of vacuum, with a dipole correction, and relaxed. The change in the work of separation is the guest's energy on the faces less that in its lowest form at the interface (Rice and Wang's measure), so a positive one strengthens it and a negative one embrittles it. This is ideal brittle parting, with no plasticity, and it matters only as far as the guest gathers there. r²SCAN relaxed 5 of the potential's forms on the faces. The two materials stay joined at the cell's second interface.", "lab_check": "This sort missed its lab check, of the sign of a guest's effect on adhesion. With the guest in the lowest form that counted on either face, r²SCAN (in some cases r²SCAN+rVV10) had the right sign in 12 of 13 cases where it lowers a measured adhesion, and in 6 of 11 where it raises one (3 of 11 before we found values on oxides' faces unsound, and stopped counting them). With the guest kept on the wire's face those were 9 of 13 and 9 of 11. Most of the measurements are loose, and a bare face can be far more reactive than a real one.", "doubts": ["Some of these results are doubtful; see the notes after them."], "with_the_guest_on_the_face_of_the_wire": {"form": "in place of Si, in the outermost plane of the face of MoSi2", "r²SCAN": {"site_without_the_guest": {"neighbours": "4 Si at a mean 2.61 Å and 4 Mo at a mean 2.61 Å"}, "guest_to_neighbours_A": {"Si": [2.54, 2.6, 2.6, 2.68], "Mo": [2.69, 2.69, 2.69, 2.74]}, "largest_move_of_the_host_A": 0.08, "guest_Bader_charge_e": 1.77, "change_in_work_function_eV": -0.04, "segregation_energy_eV": -0.21}, "change_in_work_of_separation_eV_per_guest": {"r²SCAN": -0.13, "PBEsol": -0.17, "RPBE": -0.1}}, "with_the_guest_on_the_face_of_the_other_material": {"form": "0.2 Å beneath the outermost plane of the face of Si3N4, with one Si site left empty on the other face", "r²SCAN": {"site_without_the_guest": {"neighbours": "5 Si at a mean 2.72 Å and 4 Mo at a mean 2.61 Å"}, "guest_to_neighbours_A": {"N": [1.87, 1.89, 2.11], "Si": [2.37, 2.52]}, "largest_move_of_the_host_A": 0.7, "guest_Bader_charge_e": 2.3, "change_in_work_function_eV": -0.83}}, "notes_on_the_results": {"doubts": ["Relaxed again without the guest, the host of the form on the Si3N4 ends in another form, 0.25 eV below the clean parted cell in r²SCAN. The guest's energies there count from that host. If it takes that form only once the guest has gone, they're too high by as much.", "So its faces are metastable, and the value of a guest that disturbs them is unsure by up to about 0.3 eV.", "The bare Si3N4 is rough and soft. "]}}, "structure": {"about": "The lowest form at the interface, relaxed in r²SCAN, in Å, from the guest outwards. The interface is normal to z.", "cell": [[6.765, 3.918, 0.0], [-6.787, 3.918, 0.0], [-1.081, -1.004, 25.682]], "atoms": "Al 0.00 0.00 0.00; N 0.62 -0.07 1.86; Si -0.12 1.54 1.97; Si -0.01 -2.48 -0.36; Si -2.26 1.33 -0.15; Mo -2.32 -1.16 -0.43; Mo 2.35 -1.15 -0.19; Si 2.17 1.62 -0.35; Si -1.13 -0.47 -2.50; Mo -0.09 2.81 -0.23; Mo 1.12 0.82 -2.51; N -1.93 1.22 2.00; Si 1.16 -1.78 -2.44; Si -2.60 -0.47 1.93; Si -1.14 2.14 -2.40; Si 1.01 -1.02 3.26; Mo -1.13 -3.10 -2.54; N 0.34 2.35 3.42; Si 3.39 -0.50 -2.40; N 0.32 -2.66 3.22; N -2.15 -1.32 3.39; Si 4.29 0.47 0.31; Mo -3.41 0.83 -2.54; Si 3.72 -1.36 1.99; N 2.75 -1.24 3.41; Si -4.58 0.13 0.33; Si -1.41 -2.91 3.31; Si 3.36 2.12 -2.53; Si 0.00 0.17 -4.74; N 0.53 -0.19 4.75; N -4.32 -0.14 2.06; Si -0.19 1.43 4.81; N 4.84 0.03 1.92; N -1.95 1.23 4.78; Si 0.00 -2.45 -4.72; Mo 2.26 -1.13 -4.75; Mo -2.26 -1.14 -4.76; Si 2.24 1.46 -4.72; Si -2.27 1.47 -4.70; Mo -0.01 2.78 -4.74; Si -2.67 -0.40 4.80; Si -5.67 -0.48 -2.43; Si 3.78 -1.26 4.82; Si -5.40 -0.14 3.37; Si 1.02 -1.06 6.20; Si -4.52 0.17 -4.72; N -4.43 -0.19 4.82; Si 4.51 0.17 -4.75; N 0.31 2.28 6.24; N -2.19 -1.26 6.24; N 0.31 -2.68 6.20; N 4.83 0.17 4.77; N 2.79 -1.23 6.25; Si -1.45 -2.88 6.21; Si -1.13 -0.49 -7.00; Mo 1.12 0.82 -6.98; Si 1.14 -1.79 -7.02; Si -1.13 2.13 -7.01; N 0.54 -0.19 7.64; Si 3.38 -0.50 -7.01; Mo -3.40 0.82 -6.97; Si -0.20 1.42 7.67; Si 1.11 3.43 -6.97; N -1.97 1.23 7.70; Si 3.39 2.13 -7.02; Si -2.68 -0.39 7.67; Si -5.43 -0.19 6.23; Si 3.77 -1.26 7.70; N -4.44 -0.21 7.67; Mo 5.64 0.82 -6.99; N 4.80 0.19 7.65; Si 1.01 -1.05 9.09; Si 0.00 0.15 -9.27; N 0.30 2.29 9.09; N -2.18 -1.26 9.10; N 0.30 -2.68 9.14; Mo -2.26 -1.16 -9.20; Mo 2.26 -1.15 -9.22; Mo -0.02 2.79 -9.19; Si -2.26 1.47 -9.23; N 2.77 -1.25 9.14; Si -1.46 -2.88 9.08; Si 2.23 1.46 -9.28; Si 0.00 -2.45 -9.36; Si -4.53 0.16 -9.23; Si 4.52 0.17 -9.28; N 0.49 -0.14 10.48; Si -5.43 -0.19 9.10; Si -0.23 1.48 10.55; Si -2.64 -0.39 10.56; N -1.98 1.24 10.68; Si 3.74 -1.28 10.61; N -4.38 -0.18 10.49; Mo 1.16 0.80 -11.43; N 4.79 0.13 10.47; Si -1.06 2.11 -11.38; Mo -3.40 0.82 -11.34; Si 1.23 -1.80 -11.69; Si 0.92 -0.92 11.97; Si 3.38 2.18 -11.42; N 0.32 2.43 11.86; Si -1.32 -0.37 -12.06; N -2.10 -1.36 11.88; N 0.31 -2.67 11.98; Si -1.44 -2.98 11.89; N 2.69 -1.16 12.03; Si 3.58 -0.58 -11.87; Si 1.13 3.29 -12.08; Mo 5.64 0.86 -11.55; Si -5.30 -0.16 11.97"}, "run_times": ["relaxations with the learned potential PET-MAD, which propose the guest's sites, 3 runs (81 to 110 atoms): 56 to 181 s each on 16 vCPUs (AMD EPYC, Intel Xeon).", "r²SCAN relaxation, 20 runs (81 to 110 atoms): 33 to 667 s each on 8 vCPUs (AMD EPYC, Intel Xeon).", "r²SCAN single point, with a search for lower electronic states, in the DFT code, 14 runs (81 to 110 atoms): 231 to 1,874 s each on 8 vCPUs (AMD EPYC, Intel Xeon).", "PBEsol stresses of the perfect crystal, for its lattice, in the DFT code (3 atoms): 20 s on 16 vCPUs (AMD EPYC).", "PBEsol single point, with a search for lower electronic states, in the DFT code, 9 runs (81 to 110 atoms): 78 to 940 s each on 8 vCPUs (AMD EPYC, AMD EPYC 9755, Intel Xeon).", "RPBE stresses of the perfect crystal, for its lattice, in the DFT code (3 atoms): 19 s on 16 vCPUs (AMD EPYC).", "RPBE single point, with a search for lower electronic states, in the DFT code, 9 runs (81 to 110 atoms): 91 to 734 s each on 8 vCPUs (AMD EPYC, Intel Xeon).", "r²SCAN single point, with a search for lower electronic states, in the DFT code, 3 runs (110 to 432 atoms): 39 to 69 s each on one H100.", "PBEsol single point, with a search for lower electronic states, in the DFT code, 3 runs (110 to 432 atoms): 23 to 36 s each on one H100.", "RPBE single point, with a search for lower electronic states, in the DFT code, 3 runs (110 to 432 atoms): 27 to 32 s each on one H100.", "rev-vdW-DF2 stresses of the perfect crystal, for its lattice, in the DFT code (3 atoms): 36 s on 16 vCPUs (Intel Xeon).", "rev-vdW-DF2 single point, with a search for lower electronic states, in the DFT code, 2 runs (81 atoms): 112 to 135 s each on 8 vCPUs (AMD EPYC).", "r²SCAN relaxation (432 atoms): 15 s on one H100.", "rev-vdW-DF2 single point, with a search for lower electronic states, in the DFT code, 2 runs (432 atoms): 21 to 34 s each on one H100."]}